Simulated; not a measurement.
{"what": "The least recoil energy that knocks WF off a surface, as in sputtering and in the ion step of plasma atomic layer etching", "surface": "bare W(110), then modified (added F: 6 in the cell, or 7.1 per nm²)", "kick": "It's given to the group WF, led by its W, with ligands that it shared with its neighbours, along the outward normal. All its atoms get the same velocity, whereas a real collision usually hits one. Of a recoil of the W alone, only 91% would be the motion of the group as a whole, so its threshold could be quite different.", "series": "Other records change the material, its ending, the modifier, its coverage, the kicked atoms or the angle.", "method": "Born–Oppenheimer molecular dynamics in plane-wave PAW DFT, with r²SCAN in VASP, a cutoff of 400 eV and no dipole correction. It has a shifted 2×2 mesh, Gaussian smearing of 0.2 eV, whose free energy it follows, and the PAW files F and W.", "search": "The kicked atoms are given one common velocity, and the rest start still, at 0 K. Velocity Verlet moves them on VASP's forces, with no thermostat and a time step that keeps each move under about 0.1 Å. As bonds stretch, the electrons are solved again from spin-polarised starts, and a lower state is taken. A trial near the threshold then goes back to about where that state became the lower. The energy that it still gains is added to the outward motion of the kicked atoms and their ligands. A trial ends once the leading atom has turned back, or has come clear, with whatever it carries, by 2.5 Å more than the covalent radii's sum and at least 4 Å, or by 0.8 Å less once it's over the whole slab and pulled by under 0.2 eV/Å. One that does neither in 1.6 ps or 700 steps, or that nears the slab's next image, counts as not leaving. One that is clear counts as leaving if it has energy to spare. That is its kinetic energy along the normal, less the binding that remains and the numerical drift of the total energy, of which a hot molecule, or one with atoms that weren't kicked, is charged only its rise's share. The binding comes from the slab and the fragment calculated apart, each neutral and as it stands. Kicks are tried until one that takes it off and one that doesn't lie within 6%. That assumes that a stronger kick never does less, which can fail where the atom runs into others or can take them with it. Where that seemed likely, a weaker kick was tried too.", "limits": "This is one site and one direction, and counts only the first flight. What leaves is taken to be neutral, and the electrons stay in their lowest state that was found. Their total spin is free to change, which a real flight may be too quick for, and would then cost more. There are no vibrations, which would spread the threshold, and no spin–orbit coupling, which would lower it for a heavy open-shell atom. It isn't the ion energy at which sputtering begins, since an ion passes on only part of its energy, and that has to be turned outwards.", "check_against_measurements": "Three thresholds in r²SCAN were checked against electron-beam damage. A threshold's largest part is the energy to free an atom, which was checked by 24 elements' cohesive energies, without zero-point or spin–orbit terms. In r²SCAN those are a mean of 0.36 eV (6%) off, and the differences between elements 0.51 eV (25%), of which 94% have the right sign. The three thresholds meet the marks that were set beforehand, but those differences miss theirs, of 20%, so a comparison between elemental solids is rough. W's own cohesive energy is 8.06 eV, 9.4% under the measured one (Kittel, 2005). Its bonds to other elements weren't checked.", "slab": "W₆₀F₆, over 85 Å². The slab was cut from the bulk crystal, with 5 atomic layers. The lowest 2 are held at the bulk's places. The modified layer is the lowest, in r²SCAN+rVV10 in our DFT code, of those that learned potentials proposed after 11,162 trial structures. A plasma leaves a layer that is less ordered, and often thicker. Its lattice is r²SCAN+rVV10's, from our DFT code. Its free atoms were relaxed in r²SCAN in VASP, to a largest force of 0.03 eV/Å.", "threshold_in_r²SCAN": {"eV": 11.7, "between_eV": [11.36, 11.99], "found": "as the middle of those two kicks, to within 2.7%", "the_W_leaves_just_above_it_as": "WF", "ratio_to_the_frozen_removal_energy": 1.19}, "the_kicked_atoms": {"about": "In r²SCAN, before the kick. Bonds are judged by distance, up to 1.25 times the covalent radii's sum, but none is counted between a compound's cations, and only one for an H on a non-metal. Bader's charges scatter by about 0.1 e between like atoms.", "kicked_mass_Da": 202.8, "depth_of_the_W_under_the_highest_atom_Å": 1.55, "bonds_to_the_rest_Å": {"W–W": [2.56, 2.66, 2.67, 2.75, 2.86, 2.97, 3.07, 3.18, 3.22, 3.31], "W–F": [2.35], "F–W": [2.09]}, "bonds_within_the_group_Å": {"W–F": [2.14]}, "in_the_way": "Going straight, a kicked W would pass 1.94 Å from F 65. They're 2.35 Å apart at rest, and their covalent radii sum to 2.19. So it probably has to squeeze past, and the threshold may not be a measure of its bonds alone.", "Bader_charges_e": {"the_kicked_W": 0.36, "the_whole_group": -0.32, "mean_of_the_atoms_that_hold_it": {"F": -0.7, "W": 0.2}}}, "frozen_removal_energy": {"about": "The energy to take the kicked atoms far away with every atom frozen, theirs and the slab's, as single points on the r²SCAN structure. The slab and the free atoms are each neutral, and each the lowest that a few starting spins led to. The other methods start from r²SCAN's electronic states, and only rVV10 has long-range dispersion. Nothing relaxes, so it's more than a desorption energy.", "eV": {"r²SCAN": 9.78, "r²SCAN+rVV10": 10.28, "PBEsol": 10.97, "RPBE": 8.58}, "the_methods": "agree that it costs energy", "spread_eV": 2.39, "spread_%_of_r²SCAN's": 24.5, "moments_in_r²SCAN_μB": {"free WF": 5, "the slab that is left": 0.04}}, "trials_in_r²SCAN": [{"kick_eV": 11.36, "outcome": "the W turned back", "after_fs": 360, "steps_calculated": 118, "highest_rise_of_the_group's_centre_Å": 3.62, "gained_by_changes_of_spin_state_eV": 0.01, "drift_of_the_total_energy_%_of_the_kick": 0.0}, {"kick_eV": 11.99, "outcome": "WF leaves", "after_fs": 324, "steps_calculated": 108, "highest_rise_of_the_group's_centre_Å": 4.4, "kinetic_energy_along_the_normal_eV": 0.24, "binding_that_remains_eV": 0.17, "spare_eV": 0.07, "gained_by_changes_of_spin_state_eV": 0.01, "drift_of_the_total_energy_%_of_the_kick": 0.0}, {"kick_eV": 12.9, "outcome": "WF leaves", "after_fs": 241, "steps_calculated": 84, "highest_rise_of_the_group's_centre_Å": 4.5, "kinetic_energy_along_the_normal_eV": 1.15, "binding_that_remains_eV": 0.15, "spare_eV": 0.99, "gained_by_changes_of_spin_state_eV": 0.01, "drift_of_the_total_energy_%_of_the_kick": 0.2}, {"kick_eV": 14.0, "outcome": "WF leaves", "after_fs": 221, "steps_calculated": 80, "highest_rise_of_the_group's_centre_Å": 4.8, "drift_of_the_total_energy_%_of_the_kick": 0.1}], "the_slowest_flight_that_left": {"about": "In r²SCAN, after the kick of 11.99 eV. The rise, the kinetic energy and the pull are along the normal, for the centre of mass of the kicked atoms with any ligands that hung on them, less any that have broken away. Their moment is that within the PAW spheres, which hold only part of it.", "columns": ["fs", "rise_Å", "kinetic_energy_eV", "the_cell's_potential_energy_eV", "pull_back_eV_per_Å", "moment_μB"], "rows": [[16.02, 0.53, 10.56, 1.34, 4.4, 0.0], [33.33, 1.05, 8.23, 3.21, 4.39, 0.0], [51.21, 1.52, 6.44, 4.8, 3.45, 1.6], [74.23, 2.04, 4.56, 6.23, 3.6, 2.67], [100.27, 2.53, 2.95, 7.39, 2.85, 3.05], [134.67, 3.03, 1.67, 8.64, 2.23, 3.56], [180.44, 3.51, 0.83, 9.44, 1.35, 3.71], [249.09, 4.0, 0.36, 9.28, 0.64, 3.86]], "hardest_pull_eV_per_Å": 4.65, "at_a_rise_of_Å": 0.79, "as_WF_comes_clear": {"angle_from_the_normal_deg": 55, "kinetic_energy_of_its_sideways_motion_eV": 0.48, "kinetic_energy_of_its_rotation_and_vibration_eV": 0.21, "kinetic_energy_of_the_slab_eV": 1.18, "largest_move_of_an_atom_of_the_slab_Å": 1.17}}, "tests_of_the_method": {"The frozen removal energy in r²SCAN on a shifted 4×4 mesh": {"eV": 9.91, "difference_eV": 0.13, "difference_%": 1.3}}, "structure": {"about": "In Å, with atoms counted from 0.", "cell": [[10.485, 0.0, 0.0], [-3.813, 8.088, 0.0], [0.0, 0.0, 24.5]], "symbols": ["W", "W", "W", "W", "W", "W", "W", "W", "W", "W", "W", "W", "W", "W", "W", "W", "W", "W", "W", "W", "W", "W", "W", "W", "W", "W", "W", "W", "W", "W", "W", "W", "W", "W", "W", "W", "W", "W", "W", "W", "W", "W", "W", "W", "W", "W", "W", "W", "W", "W", "W", "W", "W", "W", "W", "W", "W", "W", "W", "W", "F", "F", "F", "F", "F", "F"], "positions": [[-0.477, 4.718, 2.0], [0.0, 7.414, 2.0], [1.43, 0.674, 2.0], [1.906, 3.37, 2.0], [2.383, 6.066, 2.0], [4.289, 2.022, 2.0], [4.766, 4.718, 2.0], [5.242, 7.414, 2.0], [6.672, 0.674, 2.0], [7.149, 3.37, 2.0], [-2.86, 6.066, 2.0], [-0.953, 2.022, 2.0], [0.953, 5.392, 4.235], [5.242, 0.0, 4.235], [2.86, 1.348, 4.235], [3.336, 4.044, 4.235], [3.813, 6.74, 4.235], [5.719, 2.696, 4.235], [6.196, 5.392, 4.235], [0.0, 0.0, 4.235], [8.102, 1.348, 4.235], [-1.906, 4.044, 4.235], [-1.43, 6.74, 4.235], [0.477, 2.696, 4.235], [2.383, 6.063, 6.47], [6.671, 0.674, 6.471], [4.297, 2.019, 6.462], [4.764, 4.719, 6.466], [5.24, 7.413, 6.462], [7.151, 3.369, 6.478], [-2.861, 6.06, 6.465], [1.434, 0.674, 6.454], [-0.959, 2.026, 6.467], [-0.471, 4.714, 6.468], [0.003, 7.411, 6.466], [1.907, 3.369, 6.467], [3.808, 6.744, 8.71], [8.099, 1.348, 8.719], [5.725, 2.696, 8.717], [6.201, 5.383, 8.702], [-0.016, 0.027, 8.673], [-1.891, 4.02, 8.733], [-1.415, 6.712, 8.699], [2.865, 1.359, 8.68], [0.47, 2.714, 8.698], [0.964, 5.373, 8.726], [5.248, -0.014, 8.712], [3.344, 4.032, 8.699], [5.373, 7.348, 10.881], [-0.996, 2.029, 10.891], [7.126, 3.241, 10.927], [-2.897, 6.171, 10.803], [1.451, 0.63, 10.754], [-0.347, 4.612, 10.925], [-0.118, 7.484, 10.855], [4.259, 1.868, 10.883], [1.916, 3.432, 10.886], [2.535, 5.991, 10.892], [6.552, 0.742, 10.867], [4.771, 4.863, 10.864], [2.626, 7.415, 12.442], [3.191, 2.736, 12.469], [10.538, 6.133, 12.42], [5.337, 8.696, 12.479], [5.777, 3.922, 12.437], [-2.244, 4.831, 12.254]], "held_atoms": [0, 1, 2, 3, 4, 5, 6, 7, 8, 9, 10, 11, 12, 13, 14, 15, 16, 17, 18, 19, 20, 21, 22, 23], "kicked_atoms": [50, 64], "direction_of_the_kick": [0, 0, 1], "moves_of_over_0.2_Å_by_the_end_of_the_trial_at_11.99_eV": {"W 50": [-1.73, -0.38, 4.66], "W 52": [0.09, 0.1, 0.28], "W 57": [0.03, 0.03, 0.23], "F 60": [0.11, -0.06, 0.26], "F 61": [-1.02, -0.57, 0.07], "F 62": [0.4, -0.02, 0.03], "F 63": [-0.67, 0.42, -0.39], "F 64": [0.92, -1.39, 1.88], "F 65": [0.3, 0.14, -0.14]}}, "run_times": ["r²SCAN relaxation in VASP (66 atoms): 1,157 s on 32 vCPUs (AMD EPYC).", "single point in VASP (r²SCAN), 7 runs (64 to 66 atoms): 245 to 1,052 s each on 32 vCPUs (AMD EPYC, Intel Xeon).", "single points of a free atom or molecule in VASP, in several spin states (r²SCAN), 4 runs (2 atoms): 138 to 622 s each on 16 vCPUs (AMD EPYC).", "a leg of a r²SCAN trajectory in VASP, 16 runs (66 atoms): 3,420 to 5,627 s each on 32 vCPUs (AMD EPYC, Intel Xeon).", "single points in VASP (r²SCAN, r²SCAN+rVV10, PBEsol, RPBE), 2 runs (64 to 66 atoms): 521 to 568 s each on 32 vCPUs (AMD EPYC).", "single points of a free atom or molecule in VASP, in several spin states (r²SCAN, r²SCAN+rVV10, PBEsol, RPBE) (2 atoms): 325 s on 16 vCPUs (AMD EPYC).", "r²SCAN single point in VASP, with Bader's charges by critic2 (66 atoms): 320 s on 32 vCPUs (AMD EPYC)."]}